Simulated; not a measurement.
{"formula": "CsMgInF6", "space_group": "Imma", "property": "band gap", "method": {"name": "HSE06, without phonons or spin–orbit coupling, but for the values that name the coupling", "program": "dft"}, "notes": ["HSE06's band edges were sought on its k-mesh, at points where the ground state's bands lie at or near their edges, and where its own levels pointed to a narrower gap. So a place that symmetry doesn't fix is usually taken from those bands, and is only rough.", "Coordinates of k are in the reciprocal axes of the conventional cell."], "values": {"band_gap_eV": 6.94, "gap_type": "indirect", "valence_top_at": "near k = (0.58, 0, 0)", "conduction_bottom_at": "Γ", "least_direct_gap_eV": 7.03, "least_direct_gap_at": "Γ", "band_gap_with_spin_orbit_eV": 6.94}, "structure": {"cell": {"a": 7.405, "b": 7.711, "c": 10.607}, "sites": [["Cs", "4e", 0, 0.25, 0.5924], ["Mg", "4c", 0.25, 0.25, 0.25], ["In", "4a", 0, 0, 0], ["F", "4e", 0, 0.25, 0.3007], ["F", "4e", 0, 0.25, 0.9172], ["F", "16j", 0.206, 0.0658, 0.1208]], "relaxed_in": "r²SCAN", "starting_structure": "a calculated one from the Materials Project"}, "ground_state": {"method": "r²SCAN", "program": "dft", "energy_above_hull_meV_per_atom": 0, "band_gap_eV": 5.56, "magnetic_order": "none"}, "notes_on_the_results": {"notes": ["Spin–orbit coupling doesn't change the gap in r²SCAN on this structure, and so is taken not to change HSE06's."], "on_the_method": {"known_error": "In our tests on 19 halides to which it gave over 6 eV, HSE06 was 2 eV narrower than the measured gap on average."}}, "run_times": {"this_property": ["HSE06 single point with band energies (18 atoms, 16 k-points, bands at 4 k-points): 18 s on 16 vCPUs (Intel Xeon).", "r²SCAN+SOC single point with band energies (18 atoms, 3×3×3 k-mesh, with a search for the band edges over many further k-points): 13 s on 16 vCPUs (Intel Xeon).", "Together these used 8.3 vCPU-minutes.", "Of these, the runs added for a study of the band edges with spin–orbit coupling (methods run: r²SCAN+SOC) used 3.5 vCPU-minutes.", "A calculation may also rest on runs that weren't added for it."]}}